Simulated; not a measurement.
{"formula": "CsTl2ZrBr8", "space_group": "P2/m", "property": "electric field gradients and quadrupole couplings", "method": {"name": "r²SCAN+rVV10", "program": "dft", "known_error": "In our tests on 74 crystals, 83 quadrupole couplings of various elements lay typically 10% from the measured ones, and within 25% four times in five, though small ones can be far off."}, "notes": ["The gradients are for atoms at rest. Vzz is the tensor's principal value of largest size. A coupling is the size of eQVzz/h, for the isotope's tabulated quadrupole moment Q (Stone, IAEA, INDC(NDS)-0833, 2021). A site's number counts its element's sites in the structure's order.", "Spin–orbit coupling is left out, which can move the gradients at and beside Tl. In our tests it moved some heavy elements' by next to nothing, and Bi's in Bi₂Se₃ by over half.", "We haven't compared a gradient at Tl with measurement, so the known error doesn't cover it."], "caution": "Some of these results are doubtful; see the notes after them.", "structure": {"cell": {"a": 5.989, "b": 7.32, "c": 9.499, "beta": 107.97}, "sites": [["Cs", "1a", 0, 0, 0], ["Tl", "2n", 0.3376, 0.5, 0.6855], ["Zr", "1c", 0, 0, 0.5], ["Br", "2m", 0.3676, 0, 0.741], ["Br", "2n", 0.2451, 0.5, 0.001], ["Br", "4o", 0.1789, 0.2527, 0.371]], "relaxed_in": "r²SCAN+rVV10", "starting_structure": "a calculated one from the Alexandria database"}, "values": {"sites": {"Cs": {"Vzz_1e21_V_per_m2": 1.83, "asymmetry": 0.86, "isotope": "133Cs", "quadrupole_coupling_size_MHz": 0.152, "highest_NQR_line_MHz": 0.03}, "Tl": {"Vzz_1e21_V_per_m2": -9.19, "asymmetry": 0.52}, "Zr": {"Vzz_1e21_V_per_m2": 1.88, "asymmetry": 0.73, "isotope": "91Zr", "quadrupole_coupling_size_MHz": 8.0, "highest_NQR_line_MHz": 2.21}, "Br1": {"Vzz_1e21_V_per_m2": 13.6, "asymmetry": 0.47, "Vzz_axis": "towards a neighbouring Zr", "isotope": "79Br", "quadrupole_coupling_size_MHz": 102, "highest_NQR_line_MHz": 52.7}, "Br2": {"Vzz_1e21_V_per_m2": 50.3, "asymmetry": 0.14, "Vzz_axis": "along a (towards a neighbouring Br)", "isotope": "79Br", "quadrupole_coupling_size_MHz": 375, "highest_NQR_line_MHz": 188}, "Br3": {"Vzz_1e21_V_per_m2": 11.8, "asymmetry": 0.17, "Vzz_axis": "towards a neighbouring Zr", "isotope": "79Br", "quadrupole_coupling_size_MHz": 88.1, "highest_NQR_line_MHz": 44.3}}}, "ground_state": {"method": "r²SCAN+rVV10", "program": "dft", "energy_above_hull_meV_per_atom": 50, "magnetic_order": "none"}, "notes_on_the_results": {"notes": ["By Löwdin's projections, Br1's p orbital along the axis of Vzz holds 1.71 electrons, and the two across it 1.83 each on average; Br2's p orbital along the axis of Vzz holds 1.46 electrons, and the two across it 1.87 each on average; Br3's p orbital along the axis of Vzz holds 1.71 electrons, and the two across it 1.81 each on average. These counts move charge from anions to cations, so they compare only between sites with like neighbours, and to about 0.03 electron. In our tests such counts followed large changes of a gradient, but not always those of about 10%.", "At Cs, Tl and Zr, a coarser mesh of k-points may change the gradient by up to a quarter, or by 0.04 × 10²¹ V/m² where it is small.", "Where the asymmetry is near 1, Vzz's sign and axis say little.", "The remaining notes are on the crystal's structure and ground state.", "The crystal's relaxation began in space group P-1 with 12 atoms in the primitive cell, and ended within 0.03 Å of the higher symmetry of space group P2/m.", "The ground state's Fermi level lies about 1.1 eV below a gap of about 0.7 eV, with 1 hole between them for every 12 atoms.", "In our runs, under 1% of the halogen-rich crystals that began from a measured structure were metals without moments. So the real crystal may distort, split its valences or take moments, and have a gap, though HSE06 seldom opened one in such a metal's own structure."]}, "run_times": {"this_property": ["r²SCAN+rVV10 single point with electric field gradients, 2 runs (12 atoms): 36 s (270 k-points) and 44 s (540 k-points) on 16 vCPUs (Intel Xeon).", "r²SCAN+rVV10 single point (12 atoms, 270 k-points): 54 s on 16 vCPUs (Intel Xeon).", "Together these used 36 vCPU-minutes."]}}